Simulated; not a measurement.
{"material": "amorphous SiO₂/largely crystalline HfO₂ with an oxide layer of B", "family": "dipole layers between amorphous silica and largely crystalline hafnia", "design": {"dopant": "B", "codopant": null, "share": 50}, "added_cations_1e14_per_cm2": {"B": 7.26}, "method": "Learned potentials made this structure. NEP89 quenched the two films, and PET-MAD relaxed them, and then, with every mass set to 25 u, melted the middle of the stack at 5000 K, held it at 3200 K for 4.5 ps, cooled it to 1400 K in 9 ps and then to 100 K, and relaxed it. r²SCAN at 500 eV (PAW, Γ point, dipole correction) then relaxed it for up to 12 steps, towards 0.12 eV/Å. Atoms tagged 0 stayed where the potentials put them, and those tagged 2 moved as one body. A threshold shift is the vacuum step of a blank, which is the same stack with a layer of HfO₂, less this stack's.", "check_against_measurements": "This method missed its check: for six elements, differences between mean shifts were 0.32 V off, where 0.25 was allowed and predicting no change gives 0.44. That supports a large change's direction, and not its size. The other quantities are unchecked. No measured shift was compared for B.", "limits": "There is no silicon channel, gate metal or fixed charge, and the layer was put at the interface by hand. The potentials have no explicit long-range electrostatics. PET-MAD's energies favour large dipoles more than r²SCAN's do, so it probably exaggerates differences between layers. The slab's free faces can set its gap.", "note": "This is one small glass. Its step scatters by about 0.8 V from glass to glass, so only the mean of many is a prediction. A state's shares are as the DFT code divides it among the atoms, and another division would give other shares.", "caution": "Some of these results are doubtful; see the notes after them.", "zero_of_the_shifts": "The blank only adds HfO₂ to HfO₂, which should shift nothing, yet its vacuum step lies 0.26 ± 0.05 V from that of the stack with no layer, for an unknown cause. So the zero of these shifts is unsure by about that much, and those from the blank were mostly more negative than the measured ones. This layer's mean shift is negative from the blank and positive from the stack with no layer, so the calculation doesn't show which way it moves a threshold.", "threshold_shift_of_all_cells_V": {"mean": -0.07, "standard_error": 0.08, "cells": 127, "mean_from_the_stack_with_no_layer": 0.189}, "r2SCAN": {"vacuum_step_hafnia_less_silica_eV": -1.726, "slab_gap_eV": 4.453, "highest_filled_state_shares": {"O": 0.94, "Si": 0.0, "Hf": 0.03, "B": 0.02}, "lowest_empty_state_shares": {"O": 0.4, "Si": 0.0, "Hf": 0.6, "B": 0.0}, "threshold_shift_V": 0.118, "largest_force_left_eV_per_angstrom": 0.11, "dopants": {"B": {"effective_coordination_number": 2.96, "oxygen_bond_angstrom": 1.368, "share_of_its_oxygens_on_Si": 0.18, "share_of_its_oxygens_on_Hf": 0.77}}, "Si_O_Si_bridges": 45, "oxygens_on_one_Si": 6, "O_O_bonds": 0}, "structure_from_the_learned_potentials": {"cell_angstrom": [10.5, 10.5, 29.0], "elements": "O O O Si O Si O Si O O O Si Si O Si O Si O O Si O O O Si Si O O O Si Si O Si O Si O Si O Si O Si O O Si O Si O O O O Si O O O O O O O O O O Si O Si O Si O O O O O Si O Hf Hf O Hf O O O O O O Hf O Hf Hf O Hf O Hf O O O O O Hf Hf Hf O O Hf O Hf O O O O Hf Hf O O O Hf O O O Hf O O Hf O O O Hf O O O O O O Hf O Hf O O O Hf O O Hf O O Hf O B O O O B B O B O B O B B O B O O O O O", "tags": "11101001101000111110100100000011100101010110010010110101001111001000111022211212212212111122111211121212112121212212112221222121211121221212122111111111111111111111", "positions_angstrom": [[2.715, 5.766, 10.201], [3.323, 1.346, 11.916], [4.641, 0.146, 10.037], [3.048, 6.274, 8.692], [5.775, 5.646, 9.869], [3.704, 4.766, 6.227], [3.866, 1.414, 7.737], [3.397, 10.489, 11.071], [2.323, 8.591, 14.404], [5.513, 8.206, 5.612], [5.726, 5.888, 14.538], [8.765, 9.824, 6.545], [5.03, 0.634, 8.554], [2.208, 0.648, 5.788], [2.11, 8.344, 12.804], [6.505, 10.269, 12.117], [5.651, 7.166, 9.264], [8.524, 8.505, 11.701], [8.379, 1.459, 10.083], [8.962, 6.721, 6.736], [3.411, 4.3, 12.4], [8.94, 5.704, 8.016], [10.147, 10.12, 5.7], [3.128, 5.762, 11.77], [7.987, 1.631, 8.531], [7.657, 6.452, 5.765], [0.04, 3.918, 9.173], [5.44, 9.821, 7.662], [5.764, 9.775, 6.056], [8.961, 4.293, 8.812], [0.623, 8.881, 12.414], [6.921, 8.737, 11.758], [0.527, 1.483, 9.261], [3.611, 1.467, 6.137], [2.461, 5.691, 5.624], [5.822, 6.414, 13.018], [8.666, 0.412, 7.734], [8.88, 1.728, 11.587], [1.766, 6.825, 7.871], [0.832, 10.403, 9.267], [6.324, 6.992, 7.809], [8.096, 4.432, 10.154], [2.736, 2.806, 12.327], [6.371, 1.542, 8.604], [6.106, 6.777, 6.204], [9.433, 0.362, 12.243], [8.414, 3.063, 7.882], [5.112, 5.533, 5.801], [2.155, 10.234, 10.111], [1.471, 6.856, 6.262], [6.314, 8.212, 10.32], [10.176, 9.563, 10.021], [4.819, 0.511, 5.46], [2.286, 2.622, 13.878], [8.879, 8.308, 7.141], [6.945, 5.517, 12.244], [3.632, 4.993, 7.847], [3.628, 3.132, 5.814], [2.065, 6.736, 12.54], [10.114, 2.739, 11.504], [9.842, 9.427, 11.601], [6.377, 7.92, 13.029], [1.202, 9.896, 6.207], [1.726, 8.403, 5.727], [6.682, 4.745, 10.851], [1.096, 9.805, 7.811], [4.09, 7.516, 8.89], [7.354, 10.024, 5.728], [7.748, 2.441, 12.464], [1.954, 3.104, 10.91], [0.571, 2.806, 10.199], [10.402, 6.494, 5.994], [4.143, 9.339, 23.106], [9.399, 9.334, 23.118], [5.289, 0.586, 23.54], [2.725, 9.454, 19.422], [9.13, 0.194, 18.176], [0.363, 2.334, 21.721], [3.523, 0.193, 14.471], [5.615, 5.838, 21.721], [5.285, 4.088, 23.535], [5.01, 5.848, 19.005], [4.139, 5.835, 23.105], [8.145, 2.334, 21.535], [7.333, 0.531, 16.165], [1.48, 0.586, 22.003], [3.901, 0.36, 18.812], [0.337, 7.162, 18.121], [8.696, 1.989, 15.708], [8.101, 5.881, 19.322], [0.366, 9.335, 21.723], [8.14, 5.837, 21.534], [7.357, 5.686, 17.518], [7.22, 4.088, 19.877], [10.195, 5.607, 16.671], [1.475, 7.584, 21.999], [3.015, 2.089, 19.308], [2.756, 1.697, 15.573], [1.938, 5.819, 17.787], [2.849, 0.59, 23.478], [0.148, 10.221, 16.878], [0.042, 7.58, 23.533], [3.038, 5.887, 19.428], [5.285, 7.586, 23.536], [4.69, 2.968, 18.618], [1.646, 0.625, 19.953], [8.103, 0.586, 23.496], [7.376, 5.966, 15.617], [4.14, 2.335, 23.108], [0.498, 1.323, 15.634], [2.888, 5.832, 21.516], [1.121, 9.088, 18.244], [1.476, 4.084, 22.001], [2.894, 9.346, 21.518], [6.421, 0.126, 14.514], [5.62, 9.338, 21.726], [7.9, 2.33, 19.274], [9.049, 7.787, 18.939], [2.846, 4.087, 23.474], [9.397, 2.331, 23.118], [0.36, 5.833, 21.718], [10.047, 5.474, 19.144], [8.1, 7.586, 23.491], [6.731, 4.086, 22.017], [0.042, 4.082, 23.535], [8.773, 4.813, 14.884], [2.893, 2.333, 21.517], [1.999, 2.49, 17.577], [2.846, 7.588, 23.468], [7.038, 0.6, 19.936], [7.807, 9.434, 19.075], [4.577, 2.135, 16.363], [9.394, 5.832, 23.117], [6.825, 9.545, 17.415], [8.099, 4.085, 23.491], [8.149, 9.343, 21.535], [0.633, 4.034, 18.01], [0.046, 0.583, 23.538], [4.187, 7.94, 19.338], [6.735, 0.587, 22.02], [8.187, 7.674, 15.261], [5.619, 2.336, 21.727], [6.73, 7.587, 22.018], [1.971, 4.065, 19.751], [9.814, 4.73, 15.717], [6.583, 7.534, 19.746], [6.646, 2.053, 17.569], [3.309, 9.159, 12.025], [9.993, 2.249, 15.656], [9.112, 8.525, 15.664], [10.287, 8.225, 16.344], [6.162, 0.499, 13.25], [5.905, 3.368, 11.259], [6.396, 2.532, 12.222], [0.041, 3.541, 15.859], [2.731, 9.75, 15.007], [5.259, 2.405, 17.518], [8.998, 9.89, 15.555], [5.291, 7.136, 19.311], [5.609, 1.75, 12.995], [4.52, 6.508, 12.091], [2.187, 10.174, 16.222], [9.635, 2.888, 18.574], [1.668, 7.386, 19.875]]}, "structure_after_r2SCAN": {"cell_angstrom": [10.5, 10.5, 29.0], "elements": "O O O Si O Si O Si O O O Si Si O Si O Si O O Si O O O Si Si O O O Si Si O Si O Si O Si O Si O Si O O Si O Si O O O O Si O O O O O O O O O O Si O Si O Si O O O O O Si O Hf Hf O Hf O O O O O O Hf O Hf Hf O Hf O Hf O O O O O Hf Hf Hf O O Hf O Hf O O O O Hf Hf O O O Hf O O O Hf O O Hf O O O Hf O O O O O O Hf O Hf O O O Hf O O Hf O O Hf O B O O O B B O B O B O B B O B O O O O O", "tags": "11101001101000111110100100000011100101010110010010110101001111001000111022211212212212111122111211121212112121212212112221222121211121221212122111111111111111111111", "positions_angstrom": [[2.712, 5.722, 10.176], [3.373, 1.298, 11.92], [4.624, 0.11, 10.016], [3.048, 6.274, 8.692], [5.774, 5.634, 9.859], [3.704, 4.766, 6.227], [3.866, 1.414, 7.737], [3.389, 10.45, 11.055], [2.318, 8.451, 14.359], [5.513, 8.206, 5.612], [5.695, 5.803, 14.475], [8.765, 9.824, 6.545], [5.03, 0.634, 8.554], [2.208, 0.648, 5.788], [2.087, 8.28, 12.751], [6.499, 10.27, 12.059], [5.649, 7.153, 9.258], [8.508, 8.494, 11.726], [8.377, 1.466, 10.085], [8.962, 6.721, 6.736], [3.358, 4.253, 12.391], [8.94, 5.704, 8.016], [10.147, 10.12, 5.7], [3.107, 5.711, 11.744], [7.987, 1.631, 8.531], [7.657, 6.452, 5.765], [0.04, 3.918, 9.173], [5.44, 9.821, 7.662], [5.764, 9.775, 6.056], [8.961, 4.293, 8.812], [0.604, 8.852, 12.409], [6.905, 8.725, 11.743], [0.479, 1.471, 9.224], [3.611, 1.467, 6.137], [2.461, 5.691, 5.624], [5.802, 6.414, 12.99], [8.666, 0.412, 7.734], [8.897, 1.728, 11.581], [1.766, 6.825, 7.871], [0.805, 10.396, 9.261], [6.324, 6.992, 7.809], [8.1, 4.42, 10.156], [2.728, 2.744, 12.291], [6.371, 1.542, 8.604], [6.106, 6.777, 6.204], [9.438, 0.355, 12.238], [8.414, 3.063, 7.882], [5.112, 5.533, 5.801], [2.115, 10.262, 10.13], [1.471, 6.856, 6.262], [6.322, 8.199, 10.303], [10.156, 9.548, 10.019], [4.819, 0.511, 5.46], [2.245, 2.531, 13.83], [8.879, 8.308, 7.141], [6.97, 5.572, 12.214], [3.632, 4.993, 7.847], [3.628, 3.132, 5.814], [2.022, 6.684, 12.468], [10.141, 2.727, 11.495], [9.826, 9.412, 11.6], [6.307, 7.937, 13.012], [1.202, 9.896, 6.207], [1.726, 8.403, 5.727], [6.69, 4.753, 10.847], [1.096, 9.805, 7.811], [4.09, 7.516, 8.89], [7.354, 10.024, 5.728], [7.772, 2.444, 12.462], [1.987, 3.008, 10.846], [0.573, 2.784, 10.169], [10.402, 6.494, 5.994], [4.151, 8.955, 22.958], [9.407, 8.95, 22.97], [5.297, 0.202, 23.392], [2.742, 9.091, 19.259], [9.124, -0.146, 18.038], [0.371, 1.95, 21.574], [3.512, 0.046, 14.403], [5.623, 5.454, 21.573], [5.293, 3.705, 23.387], [5.009, 5.479, 18.838], [4.147, 5.452, 22.957], [8.153, 1.95, 21.387], [7.349, 0.222, 16.074], [1.488, 0.202, 21.856], [3.915, 0.017, 18.697], [0.333, 6.813, 17.958], [8.693, 1.68, 15.604], [8.096, 5.51, 19.173], [0.374, 8.952, 21.575], [8.148, 5.454, 21.386], [7.377, 5.301, 17.366], [7.226, 3.712, 19.734], [10.178, 5.282, 16.524], [1.483, 7.201, 21.852], [2.999, 1.73, 19.185], [2.742, 1.54, 15.485], [1.929, 5.452, 17.652], [2.857, 0.207, 23.331], [0.17, 9.899, 16.749], [0.05, 7.197, 23.385], [3.036, 5.519, 19.277], [5.293, 7.203, 23.389], [4.677, 2.638, 18.565], [1.639, 0.242, 19.803], [8.111, 0.203, 23.349], [7.386, 5.625, 15.477], [4.148, 1.952, 22.96], [0.492, 0.996, 15.472], [2.896, 5.449, 21.368], [1.139, 8.721, 18.073], [1.484, 3.7, 21.853], [2.902, 8.963, 21.37], [6.359, 0.001, 14.454], [5.628, 8.955, 21.578], [7.91, 1.955, 19.152], [9.047, 7.424, 18.777], [2.854, 3.704, 23.326], [9.405, 1.948, 22.97], [0.368, 5.449, 21.57], [10.036, 5.127, 19.0], [8.108, 7.203, 23.343], [6.739, 3.703, 21.869], [0.05, 3.699, 23.388], [8.788, 4.491, 14.709], [2.901, 1.95, 21.369], [1.982, 2.166, 17.46], [2.854, 7.204, 23.321], [7.043, 0.221, 19.796], [7.809, 9.064, 18.928], [4.556, 2.004, 16.262], [9.402, 5.448, 22.969], [6.828, 9.202, 17.283], [8.107, 3.702, 23.343], [8.157, 8.96, 21.387], [0.608, 3.703, 17.874], [0.054, 0.199, 23.39], [4.191, 7.572, 19.192], [6.743, 0.204, 21.872], [8.194, 7.337, 15.164], [5.627, 1.952, 21.579], [6.738, 7.203, 21.87], [1.941, 3.701, 19.626], [9.808, 4.402, 15.567], [6.582, 7.16, 19.592], [6.62, 1.736, 17.469], [3.283, 9.096, 11.976], [9.992, 1.922, 15.519], [9.12, 8.207, 15.53], [10.308, 7.913, 16.189], [6.147, 0.462, 13.207], [5.914, 3.388, 11.297], [6.42, 2.532, 12.234], [0.037, 3.213, 15.725], [2.75, 9.594, 14.971], [5.249, 2.147, 17.428], [8.998, 9.571, 15.422], [5.292, 6.762, 19.157], [5.645, 1.738, 13.012], [4.497, 6.456, 12.07], [2.247, 9.993, 16.21], [9.633, 2.536, 18.446], [1.668, 7.021, 19.728]]}, "notes_on_the_results": {"known_limit": "The melt's height was fixed by an assumed volume for each oxide, mostly near its crystal's, so the added thickness largely repeats that input, and says little about which volumes suit a glass. Also, the blank's own HfO₂ opens about two Si–O–Si bridges a cell, and leaves about four more oxygens on one Si, so a gain in bridges against the blank needn't mean that a layer makes any. "}, "run_times": ["melt and quench of 2 cells with the learned potential PET-MAD, 64 runs (164 atoms): 2,351 to 4,803 s each on 4 vCPUs (AMD EPYC, Intel Xeon).", "r²SCAN relaxation, 128 runs (164 atoms): 96 to 655 s each on 16 vCPUs (AMD EPYC, Intel Xeon).", "HSE06 single point, 4 runs (164 atoms): 414 to 902 s each on 16 vCPUs (AMD EPYC, Intel Xeon)."]}